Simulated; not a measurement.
{"formula": "Bi12SiO20", "space_group": "I23", "property": "lattice thermal conductivity", "of": {"temperature_K": 300}, "method": {"name": "the phonons' Boltzmann equation with three-phonon, four-phonon and isotope scattering, and wave-like tunnelling between branches, on forces from r²SCAN", "program": "The DFT code, phono3py 4.13 and FourPhonon 1.3, with our own scripts for the force constants", "known_error": "In our test of r²SCAN near 300 K on 7 crystals with such strongly damped phonons, it was typically a factor of 1.4 from the measured value, and mostly too low."}, "notes": ["The crystal is taken as perfectly ordered, and any mixing of its elements on one kind of site, as in a solid solution, would usually lower the conductivity, and greatly if their masses differ widely.", "The conductivity is a mean over directions, for the perfect lattice as it is at 0 K, whether or not that survives to this temperature.", "The force constants were fitted to the forces in 44 randomly displaced supercells, with Born charges found by perturbation theory with r²SCAN.", "The strongest bonds set the cubic forces' share, which says little of a loosely held atom.", "The carriers' medians are weighted by the heat that each mode carries, and that of the free path needn't be the product of the other two. These medians follow whichever modes still carry the heat, so more scattering can raise them.", "Branches are counted from the lowest at each wavevector.", "The phonons' mesh has 125 wavevectors, and a listed mode's share of the heat is that of all its equivalent wavevectors together. The modes nearest Γ also stand for the longer waves that the mesh misses, so their shares, and those of the lowest frequencies, depend on the mesh. The four-phonon rates are sampled at random, so the lifetime and share of a mode that is scattered mostly that way can be far off.", "Tunnelling between branches is in the conductivity, and is left out of the shares of the heat and of the medians.", "Wavevectors q are in the reciprocal axes of the conventional cell.", "The vibrations are calculated without spin–orbit coupling, which can shift them with such heavy atoms.", "The remaining notes are on the crystal's structure and ground state.", "A crystal with this formula and space group has been made, but this one began from another, predicted structure, and needn't have the same arrangement of atoms.", "With spin–orbit coupling a gap in r²SCAN is usually too narrow, so it needn't be nearer the real one than the gap without."], "caution": "Some of these results are doubtful; see the notes after them.", "structure": {"cell": {"a": 10.3}, "sites": [["Bi", "24f", 0.05, 0.1791, 0.3258], ["Si", "2a", 0, 0, 0], ["O", "8c", 0.092, 0.092, 0.092], ["O", "8c", 0.2388, 0.2388, 0.2388], ["O", "24f", 0.0081, 0.3665, 0.2525]], "relaxed_in": "r²SCAN", "starting_structure": "a calculated one from the Open Quantum Materials Database"}, "values": {"conductivity_W_per_m_K": 0.85, "isotopically_pure_conductivity_W_per_m_K": 0.86, "conductivity_in_100_nm_grains_W_per_m_K": 0.8, "frequency_below_which_heat_is_carried_in_100_nm_grains_cm-1": {"50%": 28, "90%": 333}, "percent_of_heat_by_the_lowest_three_branches_in_100_nm_grains": 57, "lattice_thermal_diffusivity_mm2_per_s": 0.42, "isochoric_heat_capacity_MJ_per_m3_K": 2.05, "heat_carriers": {"median_free_path_nm": 10, "median_speed_km_per_s": 1.5, "median_lifetime_ps": 5.5, "percent_of_heat_capacity_that_carries_half_the_heat": 0.47}, "frequency_below_which_heat_is_carried_cm-1": {"50%": 28, "90%": 240}, "percent_of_heat_by_frequency_cm-1": {"0 to 50": 68, "50 to 100": 12, "100 to 150": 5, "150 to 200": 3, "200 to 250": 3, "250 to 300": 0, "300 to 350": 1, "350 to 400": 3, "over 400": 5}, "percent_of_heat_by_branch": {"1": 15, "2": 25, "3": 21, "4": 3, "5": 2, "6": 1, "7 to 99": 33}, "modes_that_carry_the_most_heat": [{"branch": 3, "at": "q = (1/5, 1/5, 0)", "equivalent_wavevectors": 12, "frequency_cm-1": 28, "speed_km_per_s": 2.6, "lifetime_ps": 8.8, "percent_of_heat": 21.0}, {"branch": 2, "at": "q = (1/5, 1/5, 0)", "equivalent_wavevectors": 12, "frequency_cm-1": 17, "speed_km_per_s": 1.7, "lifetime_ps": 16, "percent_of_heat": 15.7}, {"branch": 1, "at": "q = (1/5, 1/5, 0)", "equivalent_wavevectors": 12, "frequency_cm-1": 15, "speed_km_per_s": 1.5, "lifetime_ps": 12, "percent_of_heat": 9.4}, {"branch": 2, "at": "q = (2/5, 1/5, 1/5)", "equivalent_wavevectors": 24, "frequency_cm-1": 26, "speed_km_per_s": 1.2, "lifetime_ps": 5.3, "percent_of_heat": 4.2}, {"branch": 1, "at": "q = (2/5, 0, 0)", "equivalent_wavevectors": 6, "frequency_cm-1": 21, "speed_km_per_s": 1.4, "lifetime_ps": 9.7, "percent_of_heat": 2.6}, {"branch": 2, "at": "q = (2/5, 0, 0)", "equivalent_wavevectors": 6, "frequency_cm-1": 23, "speed_km_per_s": 1.3, "lifetime_ps": 11, "percent_of_heat": 2.5}, {"branch": 4, "at": "q = (2/5, 0, 0)", "equivalent_wavevectors": 6, "frequency_cm-1": 37, "speed_km_per_s": 1.8, "lifetime_ps": 4.2, "percent_of_heat": 2.0}, {"branch": 2, "at": "q = (2/5, 2/5, 0)", "equivalent_wavevectors": 12, "frequency_cm-1": 31, "speed_km_per_s": 1.2, "lifetime_ps": 4.5, "percent_of_heat": 1.5}], "heat_capacity_weighted_anharmonic_linewidth_percent_of_frequency": 5.4, "cubic_forces_at_classical_thermal_displacements_percent_of_harmonic": 14, "four_phonon_percent_of_heat_carrying_phonons_scattering": 19, "tunnelling_percent_of_conductivity": 55}, "ground_state": {"method": "r²SCAN", "program": "dft", "energy_above_hull_meV_per_atom": 16, "magnetic_order": "none"}, "notes_on_the_results": {"notes": ["The conductivity would be 11% higher without four-phonon scattering, and unchanged in the relaxation-time approximation.", "Our own correction for the longest sound waves, which phono3py's mesh samples poorly, gives 9% of the conductivity.", "The grains' walls are taken to scatter every phonon. The conductivity in grains includes 0.47 W/(m K) of tunnelling, which was calculated again with the walls' scattering added to the modes' widths.", "Tunnelling isn't calculated again for the mean values without four-phonon scattering and with one isotope of each element, but is held at 0.47 W/(m K).", "By the fitted force constants, the lowest optical mode at Γ is 33 cm⁻¹, with 92% of its kinetic energy on Bi; and the lowest mode of the waves that double the cell, at N, is 28 cm⁻¹, moving the atoms mostly across the wavevector, with 95% of its kinetic energy on Bi. Under 40 cm⁻¹ the fit can be off by tens of cm⁻¹, and can hide a weak instability. A mode can be low because its atoms are heavy, so these shares needn't show which atom is held most loosely.", "At 300 K its phonons are strongly damped. Heat then also shifts their frequencies, which is left out, and can change the value by a third or more.", "A separate calculation of its harmonic spectrum, by frozen waves, found no imaginary mode at its own wavevectors.", "The remaining notes are on the crystal's structure and ground state.", "The crystal lies 16 meV per atom above another structure of this formula, a measured one (COD 1533225) in space group I23 too but with its atoms arranged differently.", "The ground state's band edges weren't searched for again with spin–orbit coupling, so its gap with that may be too wide.", "Without spin–orbit coupling, a wide gap in r²SCAN of an oxide of Bi is typically within about 10% of the measured edge of absorption."]}, "run_times": {"this_property": ["Drawing of randomly displaced supercells: 3 s on 4 vCPUs (Intel Xeon).", "r²SCAN single point, 48 runs: from 15 s (99 atoms, 2 k-points) to 80 s (165 atoms, 4 k-points) on 16 vCPUs (AMD EPYC), summing to 29 min.", "r²SCAN DFPT permittivity and Born charges with their ground state (33 atoms, 3×3×3 k-mesh, further k-points of its own for the field's response): 42 s on 16 vCPUs (AMD EPYC).", "phono3py and FourPhonon, phonon Boltzmann transport with three-phonon scattering and randomly sampled four-phonon processes, after a fit of force constants to given forces (33 atoms, 125 three-phonon q-points): 2.3 min on 16 vCPUs (AMD EPYC).", "Together these used 8.5 vCPU-hours."]}}